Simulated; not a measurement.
{"formula": "Ga3AlN4", "space_group": "Pm", "property": "electronic permittivity and Born charges", "method": {"name": "HSE06 perturbation theory, with the ions held, on the structure from r²SCAN", "program": "dft", "known_error": "In our tests of HSE06 on 19 crystals without moments, the electronic permittivity was typically 2% from the measured one, and at worst 35% too low."}, "notes": ["The indices and the reflectance, at normal incidence, hold well below the gap and above the vibrations, and the polarisability is by Clausius and Mossotti's relation. A single permittivity is a mean over directions, and the single index and the reflectance follow from the mean electronic permittivity. The principal indices are listed lowest first, and the birefringence is their spread.", "Tensors have x along a and y in the plane of a and b, and a Born tensor is that of the atom at its site's listed position, with a row for each direction of the field. An element's sites are numbered in the structure's order.", "The structure's stability wasn't tested in HSE06.", "The remaining notes are on the crystal's structure and ground state.", "The gap in r²SCAN is typically 20 to 30% too narrow, by our tests."], "values": {"electronic_permittivity": 4.86, "refractive_index": 2.2, "principal_refractive_indices": [2.194, 2.194, 2.225], "birefringence": 0.032, "reflectance_below_the_gap": 0.141, "electronic_polarisability_Å3_per_formula_unit": 12.0, "electronic_permittivity_tensor": [[4.95, 0, 0], [0, 4.82, 0], [0, 0, 4.81]], "born_charges_e": [{"site": "Ga1", "mean": 2.66, "tensor": [[2.68, 0, 0.14], [0, 2.66, 0], [-0.1, 0, 2.63]]}, {"site": "Ga2", "mean": 2.68, "tensor": [[2.85, 0, 0], [0, 2.64, 0], [-0.01, 0, 2.54]]}, {"site": "Ga3", "mean": 2.67, "tensor": [[2.71, 0, -0.14], [0, 2.64, 0], [0.1, 0, 2.67]]}, {"site": "Al", "mean": 2.62, "tensor": [[2.73, 0, 0.01], [0, 2.51, 0], [0.02, 0, 2.63]]}, {"site": "N1", "mean": -2.6, "tensor": [[-2.74, 0, -0.01], [0, -2.48, 0], [0.02, 0, -2.59]]}, {"site": "N2", "mean": -2.68, "tensor": [[-2.76, 0, 0.02], [0, -2.64, 0], [0, 0, -2.63]]}, {"site": "N3", "mean": -2.66, "tensor": [[-2.74, 0, 0], [0, -2.66, 0], [-0.02, 0, -2.57]]}, {"site": "N4", "mean": -2.7, "tensor": [[-2.73, 0, -0.02], [0, -2.67, 0], [0, 0, -2.69]]}]}, "structure": {"cell": {"a": 5.139, "b": 3.163, "c": 5.477, "beta": 90.04}, "sites": [["Ga", "1a", 0, 0, 0], ["Ga", "1a", 0.4993, 0, 0.6653], ["Ga", "1b", 0.0001, 0.5, 0.4964], ["Al", "1b", 0.4987, 0.5, 0.1642], ["N", "1a", 0.3819, 0, 0.0055], ["N", "1a", 0.879, 0, 0.6653], ["N", "1b", 0.3798, 0.5, 0.4909], ["N", "1b", 0.8675, 0.5, 0.1642]], "relaxed_in": "r²SCAN", "starting_structure": "a calculated one from the Materials Project"}, "ground_state": {"method": "r²SCAN", "program": "dft", "energy_above_hull_meV_per_atom": 4, "magnetic_order": "none"}, "notes_on_the_results": {"notes": ["The remaining notes are on the crystal's structure and ground state.", "An estimate puts this formula's other structure higher. It rests on a stored DFT result in the DFT code's r²SCAN."]}, "run_times": {"this_property": ["HSE06 single point (8 atoms, 48 k-points): 13 s on 16 vCPUs (AMD EPYC).", "HSE06 DFPT permittivity and Born charges with their ground state (8 atoms, 48 k-points, 360-point k-mesh for the field's response in a reduced basis, 36-point k-mesh for the exact exchange in that response): 16 min on 16 vCPUs (Intel Xeon).", "Together these used 4.4 vCPU-hours."]}}